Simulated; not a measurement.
{"formula": "GdPdBi", "space_group": "F-43m", "property": "relaxed structure and ground state", "method": {"name": "r²SCAN+D3", "program": "dft", "in_general": "The crystal is relaxed with density functional theory in a plane-wave PAW code, using r²SCAN+D3, with spin. That is r²SCAN, a meta-GGA functional, with the D3(BJ) correction for dispersion forces. DFT starts from a learned potential's guess (PET-MAD or PET-OMat) where that lies near the starting structure, and from the starting structure too where the guess goes far. A few collinear magnetic orders are tried wherever a moment survives, and the relaxation keeps the starting symmetry unless such an order lowers it. All this is at 0 K, for perfectly ordered crystals, without zero-point energy, spin–orbit coupling or a Hubbard U. D3 adds an attraction between pairs of atoms, whose strength goes by their elements and their numbers of neighbours. It is used with Becke–Johnson damping and without its three-body term. D4 has one, but its pair terms differ too, since they depend on charges and have other fitted numbers. In the binding between layers, chains or molecules, that difference outweighed the triples in about half of 38 crystals that we compared. For some elements the pairs' strength can change abruptly with the number of neighbours, which put steps of up to 75 meV per atom in the energies of their measured crystals as we scaled the cells. Such steps turned up with Cr, Mn, Fe, Co, Ni, Ge, Mo, Tc, Ru, Pd, In, Sn, W, Re, Tl and Pb, though seldom with some of them.", "caveats": ["Spin–orbit coupling, which is left out, may narrow or close this gap. In our tests on 266 insulators with bismuth, pooled over methods from PBE and r²SCAN to hybrids and G₀W₀, it took 0.45 eV off the gap in the median, and up to 1.7."]}, "notes": ["The dispersion term of r²SCAN+D3 can change abruptly with an atom's number of neighbours. As we scaled measured crystals' cells, this put steps of up to 2 meV per atom in the energies of some with Pd. We didn't check this crystal or its elements' references for such a step. One could make its cell and energy wrong."], "structure": {"cell": {"a": 6.686}, "sites": [["Gd", "4a", 0, 0, 0], ["Pd", "4c", 0.25, 0.25, 0.25], ["Bi", "4b", 0.5, 0.5, 0.5]], "relaxed_in": "r²SCAN+D3", "starting_structure": "a calculated one from the Materials Project", "before_relaxation": {"space_group": "F-43m", "cell": {"a": 6.736}, "sites": [["Gd", "4a", 0, 0, 0], ["Pd", "4c", 0.25, 0.25, 0.25], ["Bi", "4b", 0.5, 0.5, 0.5]]}}, "values": {"volume_Å3_per_atom": 24.91, "density_g_per_cm3": 10.5, "formation_energy_eV_per_atom": -1.027, "band_gap_eV": 0.26, "least_direct_gap_eV": 0.35, "magnetic_order": "antiferromagnetic", "net_spin_moment_μB_per_formula_unit": 0.0, "largest_atomic_spin_moment_μB": 7.06}, "notes_on_the_results": {"notes": ["Relaxed GdPdBi: space group F-43m, 3 atoms in the primitive cell, 24.91 Å³ per atom, 10.50 g/cm³", "Neighbours: Gd has 4 Pd at 2.90 Å and 6 Bi at 3.34 Å. Pd has 4 Gd at 2.90 Å and 4 Bi at 2.90 Å. Bi has 4 Pd at 2.90 Å and 6 Gd at 3.34 Å.", "Formation energy: −1.027 eV per atom, from ferromagnetic hcp Gd (space group P6_3/mmc), fcc Pd (space group Fm-3m, ferromagnetic in r²SCAN+D3, unlike the real metal; the moments lower it by about 10 meV per atom) and rhombohedral Bi (space group R-3m).", "Magnetism: antiferromagnetic, with no net moment. Spins are opposed in half of the Gd–Gd pairs at 4.73 Å and in all at 6.69 Å. The spins form alternating (111) layers, 3.9 Å apart. The moments within atomic spheres, whose radii are about 0.4 of each atom's shortest bond and so grow with it, are Gd ±7.06 μB.", "This is the lowest state found from four collinear starts. On the structure relaxed from parallel spins, rougher runs with fewer k-points give the states these energies in meV per Gd, by the share of Gd–Gd pairs that are opposed: this order (half at 4.73 Å and all at 6.69 Å), −8.6; 2/3 at 4.73 Å and 1/3 at 6.69 Å, −4.8; 2/3 at 4.73 Å and none at 6.69 Å, −3.6; parallel, 0. With the full k-points, and relaxed only where that promised a gain, this state lies 8.7 meV per Gd below parallel spins. This order promised next to none, so its structure is the one to which the parallel start relaxed.", "Band gap (r²SCAN+D3): 0.26 eV, indirect. The least direct gap is 0.35 eV. That is in the zone of the magnetic cell, which is twice as large as the crystal's primitive cell and folds its bands. Spin–orbit coupling, which is left out, may narrow or close this gap. In our tests on 266 insulators with bismuth, pooled over methods from PBE and r²SCAN to hybrids and G₀W₀, it took 0.45 eV off the gap in the median, and up to 1.7."]}, "run_times": {"this_calculation": ["r²SCAN+D3 single point, 6 runs (spin-polarised): from 4 s (3 atoms, 5×5×5 k-mesh) to 18 s (12 atoms, 128 k-points, light settings) on 4 vCPUs (AMD EPYC), summing to 51 s.", "r²SCAN+D3 single point (6 atoms, 1,372 k-points, spin-polarised): 21 s on 16 vCPUs (AMD EPYC).", "r²SCAN+D3 relaxation (3 atoms, 8×8×8 k-mesh, spin-polarised, 4 steps): 8 s on 4 vCPUs (AMD EPYC).", "r²SCAN+D3 relaxation (3 atoms, 14×14×14 k-mesh, spin-polarised, 3 steps): 11 s on 16 vCPUs (AMD EPYC).", "r²SCAN+D3 single point with band energies, 3 runs (6 atoms, 1,372 k-points, spin-polarised): from 12 s (bands at 14 k-points) to 30 s (bands at 99 k-points) on 16 vCPUs, summing to 61 s.", "s-dftd3, D3 dispersion energies at several volumes (3 atoms): 1 s on 4 vCPUs (AMD EPYC).", "Together these used 29 vCPU-minutes."]}}